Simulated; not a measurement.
{"material": "CoAl(110) on Si-ended Mo₅Si₃(110) (W₅Si₃ structure)", "family": "metal films on silicides and a germanide", "design": {"metal": "CoAl(110)", "substrate": "Mo5Si3(110):Si"}, "interface": "CoAl(110) on Si-ended Mo₅Si₃(110) (W₅Si₃ structure)", "metal_structure": "caesium chloride", "model": "A clean film on a clean face, at 0 K. It is strained to a common cell with at least six of its atoms to a layer, and never to a smaller one or a multiple of that, even where the two lattices match, so it usually meets the face at many different sites. The work of adhesion is the work to part them, or twice the metal's surface energy if that is less. The contact angle follows from it by the Young–Dupré equation.", "method": "r²SCAN+rVV10 with PAW at 450 eV, in the DFT code. The learned potential PET-MAD searched for the face's reconstruction and the film's placing, and DFT relaxed the lowest that it found, with the ceramic's lower half held and the film's outer layers rigid. There is no dipole correction. Each material's crystal and surface energy, and an insulator's band edges, were calculated once beforehand, and aren't among this design's timed runs.", "check_against_measurements": {"summary": "No measurement of wetting was found for these crystals, so the values are unchecked. On insulating oxides and halides, the same method's changes were 0.73 J/m² off, against 0.84 for predicting none.", "properties": {}}, "warnings": ["This face's ending names its highest atoms, or an ionic crystal's highest cation, which needn't make up its whole outer plane.", "The film is perfectly ordered, and none of its elements is let gather at a face. Its contact angle is only formal."], "work_of_adhesion_J_per_m2": 3.56, "work_to_part_J_per_m2": 3.56, "work_to_part_before_sides_relax_J_per_m2": 4.14, "work_to_part_by_PET_MAD_J_per_m2": 3.04, "given_back_as_sides_relax_J_per_m2": {"film": 0.46, "ceramic": 0.12}, "contact_angle_degrees": 71, "metal_surface_energy_J_per_m2": 2.67, "ceramic_surface_energy_mean_of_both_faces_J_per_m2": 2.82, "first_layer_above_highest_ceramic_atom_angstrom": 1.71, "first_layer_to_nearest_ceramic_atom": {"Al–Mo": {"least_angstrom": 2.84, "mean_angstrom": 3.11, "film_atoms": 6, "film_atoms_near_the_least": 4, "near_means_within_angstrom": 0.35}, "Al–Si": {"least_angstrom": 2.42, "mean_angstrom": 2.52, "film_atoms": 6, "film_atoms_near_the_least": 6, "near_means_within_angstrom": 0.35}, "Co–Mo": {"least_angstrom": 2.74, "mean_angstrom": 3.04, "film_atoms": 6, "film_atoms_near_the_least": 4, "near_means_within_angstrom": 0.35}, "Co–Si": {"least_angstrom": 2.23, "mean_angstrom": 2.31, "film_atoms": 6, "film_atoms_near_the_least": 6, "near_means_within_angstrom": 0.35}}, "in_the_top_angstrom_of_a_cell_of_the_bare_face": "3 Si", "area_angstrom2": 66.5, "film_principal_strains": [0.0006, -0.0138], "angle_as_laid_between_film_shortest_in_plane_bond_and_face_shortest_repeat_degrees": 0.0, "k_mesh": [5, 2, 1], "crystals": ["Mo₅Si₃ is indexed in I4/mcm, with a = 9.626 Å, c = 4.884 Å, as DFT relaxed it. It started from the Crystallography Open Database's entry 1537674, which PET-MAD relaxed first.", "CoAl is indexed in Pm-3m, with a = 2.818 Å, as DFT relaxed it. It started from the Materials Project's entry mp-284, which PET-MAD relaxed first."], "structure_relaxed_by_PET_MAD": {"cell_angstrom": [[1.649, 4.597, 0.0], [-12.814, 4.597, 0.0], [0.0, 0.0, 31.269]], "elements": ["Mo", "Mo", "Mo", "Mo", "Si", "Si", "Mo", "Mo", "Mo", "Mo", "Mo", "Mo", "Mo", "Mo", "Si", "Si", "Si", "Si", "Mo", "Mo", "Mo", "Mo", "Si", "Si", "Mo", "Mo", "Mo", "Mo", "Si", "Si", "Si", "Si", "Mo", "Mo", "Mo", "Mo", "Si", "Si", "Mo", "Mo", "Mo", "Mo", "Mo", "Mo", "Mo", "Mo", "Si", "Si", "Si", "Si", "Mo", "Mo", "Mo", "Mo", "Si", "Si", "Mo", "Mo", "Mo", "Mo", "Si", "Si", "Si", "Si", "Al", "Al", "Al", "Al", "Al", "Al", "Co", "Co", "Co", "Co", "Co", "Co", "Al", "Al", "Al", "Al", "Al", "Al", "Co", "Co", "Co", "Co", "Co", "Co", "Al", "Al", "Al", "Al", "Al", "Al", "Co", "Co", "Co", "Co", "Co", "Co", "Al", "Al", "Al", "Al", "Al", "Al", "Co", "Co", "Co", "Co", "Co", "Co"], "positions_angstrom": [[-1.212, 3.029, 5.73], [-6.794, 7.626, 5.73], [-3.547, 3.866, 5.73], [-9.129, 8.463, 5.73], [-1.554, 5.746, 5.5], [-8.786, 5.746, 5.5], [-5.452, 1.956, 6.611], [-11.035, 6.553, 6.611], [0.694, 4.938, 6.611], [-6.537, 4.938, 6.611], [-2.796, 2.285, 7.953], [-8.378, 6.882, 7.953], [-1.962, 4.61, 7.953], [-9.193, 4.61, 7.953], [-0.226, 2.675, 7.956], [-5.808, 7.272, 7.956], [-4.532, 4.22, 7.956], [-10.115, 8.817, 7.956], [-0.942, 0.338, 9.276], [-6.524, 4.935, 9.276], [-3.816, 6.557, 9.277], [-11.048, 6.557, 9.277], [-3.203, 1.149, 10.231], [-8.786, 5.746, 10.231], [-3.667, 3.909, 10.335], [-9.249, 8.506, 10.335], [-1.091, 2.986, 10.335], [-8.322, 2.986, 10.335], [0.412, 1.149, 11.35], [-5.17, 5.746, 11.35], [1.237, 3.448, 11.35], [-5.995, 3.448, 11.35], [-1.932, 0.693, 12.372], [-7.514, 5.287, 12.371], [-4.473, 1.605, 12.37], [-10.054, 6.199, 12.371], [-2.382, 3.441, 12.482], [-9.609, 3.446, 12.482], [-4.64, 4.258, 13.4], [-11.871, 4.256, 13.384], [-0.114, 2.634, 13.382], [-7.346, 2.632, 13.398], [-1.968, 4.587, 14.805], [-9.204, 4.587, 14.815], [-2.782, 2.301, 14.815], [-8.369, 6.897, 14.807], [-1.044, 0.377, 14.774], [-6.641, 4.968, 14.778], [-5.345, 1.92, 14.778], [-10.941, 6.512, 14.774], [-0.176, 2.66, 16.085], [-7.405, 2.647, 16.064], [-4.583, 4.243, 16.07], [-10.162, 8.827, 16.089], [-2.343, 3.525, 17.347], [-9.642, 3.363, 17.346], [-4.426, 1.643, 17.22], [-10.028, 6.164, 17.196], [-1.964, 0.726, 17.192], [-7.565, 5.249, 17.217], [-11.579, 8.044, 18.005], [-5.999, 3.449, 18.034], [0.408, 1.149, 18.015], [-5.172, 5.747, 18.01], [-0.259, 3.002, 19.907], [-10.084, 8.488, 19.903], [-2.787, 2.213, 19.613], [-6.622, 5.334, 19.898], [-3.722, 6.154, 19.897], [-9.204, 4.678, 19.613], [-1.982, 4.536, 19.528], [0.748, 5.195, 19.748], [-4.632, 3.875, 19.741], [-8.36, 6.953, 19.531], [-5.713, 7.612, 19.743], [-11.091, 6.294, 19.746], [-0.653, 4.956, 21.752], [0.41, 1.147, 21.799], [-3.291, 4.215, 21.749], [-7.053, 7.272, 21.751], [-5.997, 3.445, 21.775], [-9.692, 6.531, 21.752], [-1.5, 2.648, 21.791], [1.236, 3.446, 21.806], [-2.457, 6.524, 21.797], [-7.886, 4.964, 21.796], [-5.171, 5.744, 21.791], [-8.844, 8.84, 21.79], [-0.107, 3.062, 23.776], [-10.236, 8.425, 23.776], [-2.792, 2.296, 23.776], [-6.514, 5.36, 23.776], [-3.829, 6.126, 23.776], [-9.199, 4.594, 23.776], [-1.968, 4.594, 23.776], [0.717, 5.36, 23.776], [-4.653, 3.828, 23.776], [-8.375, 6.892, 23.776], [-5.69, 7.659, 23.776], [-11.06, 6.126, 23.776], [-0.625, 4.977, 25.769], [0.411, 1.147, 25.769], [-3.311, 4.211, 25.769], [-7.032, 7.276, 25.769], [-5.996, 3.445, 25.769], [-9.718, 6.51, 25.769], [-1.45, 2.679, 25.769], [1.236, 3.445, 25.769], [-2.486, 6.509, 25.769], [-7.857, 4.977, 25.769], [-5.172, 5.743, 25.769], [-8.893, 8.808, 25.769]]}, "structure_relaxed_by_DFT": {"cell_angstrom": [[1.649, 4.597, 0.0], [-12.814, 4.597, 0.0], [0.0, 0.0, 31.269]], "elements": ["Mo", "Mo", "Mo", "Mo", "Si", "Si", "Mo", "Mo", "Mo", "Mo", "Mo", "Mo", "Mo", "Mo", "Si", "Si", "Si", "Si", "Mo", "Mo", "Mo", "Mo", "Si", "Si", "Mo", "Mo", "Mo", "Mo", "Si", "Si", "Si", "Si", "Mo", "Mo", "Mo", "Mo", "Si", "Si", "Mo", "Mo", "Mo", "Mo", "Mo", "Mo", "Mo", "Mo", "Si", "Si", "Si", "Si", "Mo", "Mo", "Mo", "Mo", "Si", "Si", "Mo", "Mo", "Mo", "Mo", "Si", "Si", "Si", "Si", "Al", "Al", "Al", "Al", "Al", "Al", "Co", "Co", "Co", "Co", "Co", "Co", "Al", "Al", "Al", "Al", "Al", "Al", "Co", "Co", "Co", "Co", "Co", "Co", "Al", "Al", "Al", "Al", "Al", "Al", "Co", "Co", "Co", "Co", "Co", "Co", "Al", "Al", "Al", "Al", "Al", "Al", "Co", "Co", "Co", "Co", "Co", "Co"], "positions_angstrom": [[-1.212, 3.029, 5.73], [-6.794, 7.626, 5.73], [-3.547, 3.866, 5.73], [-9.129, 8.463, 5.73], [-1.554, 5.746, 5.5], [-8.786, 5.746, 5.5], [-5.452, 1.956, 6.611], [-11.035, 6.553, 6.611], [0.694, 4.938, 6.611], [-6.537, 4.938, 6.611], [-2.796, 2.285, 7.953], [-8.378, 6.882, 7.953], [-1.962, 4.61, 7.953], [-9.193, 4.61, 7.953], [-0.226, 2.675, 7.956], [-5.808, 7.272, 7.956], [-4.532, 4.22, 7.956], [-10.115, 8.817, 7.956], [-0.942, 0.338, 9.276], [-6.524, 4.935, 9.276], [-3.816, 6.557, 9.277], [-11.048, 6.557, 9.277], [-3.203, 1.149, 10.231], [-8.786, 5.746, 10.231], [-3.667, 3.909, 10.335], [-9.249, 8.506, 10.335], [-1.091, 2.986, 10.335], [-8.322, 2.986, 10.335], [0.412, 1.149, 11.35], [-5.17, 5.746, 11.35], [1.237, 3.448, 11.35], [-5.995, 3.448, 11.35], [-1.931, 0.693, 12.353], [-7.51, 5.284, 12.355], [-4.479, 1.611, 12.355], [-10.059, 6.202, 12.353], [-2.376, 3.441, 12.489], [-9.614, 3.454, 12.488], [-4.636, 4.26, 13.369], [-11.879, 4.259, 13.378], [-0.11, 2.636, 13.378], [-7.353, 2.634, 13.369], [-1.97, 4.584, 14.786], [-9.205, 4.584, 14.807], [-2.785, 2.311, 14.808], [-8.37, 6.908, 14.785], [-1.059, 0.392, 14.754], [-6.653, 4.987, 14.744], [-5.336, 1.908, 14.744], [-10.931, 6.503, 14.754], [-0.179, 2.652, 16.064], [-7.38, 2.659, 16.015], [-4.609, 4.236, 16.015], [-10.162, 8.839, 16.063], [-2.366, 3.522, 17.307], [-9.624, 3.374, 17.304], [-4.414, 1.618, 17.182], [-10.013, 6.188, 17.18], [-1.977, 0.707, 17.18], [-7.574, 5.276, 17.181], [-11.578, 8.044, 17.965], [-5.995, 3.448, 18.002], [0.412, 1.148, 17.992], [-5.17, 5.746, 17.928], [-0.261, 2.993, 19.868], [-10.078, 8.493, 19.868], [-2.795, 2.194, 19.576], [-6.594, 5.352, 19.85], [-3.746, 6.137, 19.85], [-9.194, 4.698, 19.576], [-2.008, 4.526, 19.518], [0.736, 5.174, 19.706], [-4.643, 3.85, 19.731], [-8.331, 6.963, 19.503], [-5.696, 7.639, 19.732], [-11.076, 6.312, 19.706], [-0.65, 4.951, 21.716], [0.412, 1.147, 21.756], [-3.294, 4.209, 21.716], [-7.047, 7.278, 21.716], [-5.994, 3.446, 21.745], [-9.689, 6.537, 21.715], [-1.503, 2.645, 21.745], [1.237, 3.445, 21.76], [-2.456, 6.512, 21.746], [-7.883, 4.974, 21.747], [-5.17, 5.744, 21.755], [-8.838, 8.845, 21.746], [-0.106, 3.062, 23.74], [-10.234, 8.425, 23.74], [-2.791, 2.296, 23.74], [-6.513, 5.361, 23.74], [-3.827, 6.127, 23.74], [-9.198, 4.595, 23.74], [-1.966, 4.595, 23.74], [0.719, 5.361, 23.74], [-4.652, 3.829, 23.74], [-8.373, 6.893, 23.74], [-5.688, 7.659, 23.74], [-11.059, 6.127, 23.74], [-0.624, 4.978, 25.732], [0.412, 1.147, 25.732], [-3.309, 4.212, 25.732], [-7.031, 7.276, 25.732], [-5.994, 3.446, 25.732], [-9.716, 6.51, 25.732], [-1.448, 2.679, 25.732], [1.237, 3.446, 25.732], [-2.485, 6.51, 25.732], [-7.855, 4.978, 25.732], [-5.17, 5.744, 25.732], [-8.892, 8.808, 25.732]]}, "run_times": ["search of a film's placings with PET-MAD (112 atoms): 62 s on 16 vCPUs (AMD EPYC).", "r²SCAN+rVV10 relaxation of a slab, 5 runs (48 to 112 atoms): 39 to 389 s each on 16 vCPUs (AMD EPYC)."]}